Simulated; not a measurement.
{"layers_of": "I", "formula": "I", "series": "Only the coverage changes.", "face": "NiSi(010)", "about": "Part of a network of reactions for the thermal atomic layer deposition of NiSi on itself. The slab was cut from the crystal at rev-vdW-DF2's lattice (a = 5.156, b = 3.364, c = 5.600 Å), and is 6.7 Å thick, with its lowest 40% of atoms held and Ni and Si outermost. In rev-vdW-DF2 its surface energy is 16% above that of the lowest face that was tried, (111), at chemical potentials midway between those of the film's equilibria with its two neighbouring solids. In rev-vdW-DF2's tests of this slab with Cl, CO and an adatom, a finer k-mesh than the energies' moved an energy of adsorption by up to 0.01 eV (0.9%), a wider cell (where the site was the same) by 0.05 eV (3.9%), and more held layers by 0.03 eV (2.3%), where the percentages are of those energies' mean size. Large adsorbates in the wide cell also shift the top atoms sideways, by up to 0.5 Å, which those tests don't cover. ", "method": "Plane-wave PAW DFT in our DFT code. rev-vdW-DF2 made the structures and vibrations, from starts that learned potentials proposed, and r²SCAN+rVV10, optB88-vdW and RPBE are single points on those structures. optB88-vdW is close kin to rev-vdW-DF2, so their agreement shows little. RPBE has no dispersion, so it binds large fragments too weakly, to the slab and to each other. A star marks what is adsorbed. Energies are electronic, with no zero-point energy unless they say so. PET-MAD ran with D3 dispersion. The slab is Ni40Si40, with its lowest 32 atoms held, in a cell of 1.16 nm² by 22.5 Å, with a dipole correction. Its k-mesh is 2×2 shifted for structures and 3×3 shifted for energies, which are extrapolated from a Gaussian smearing of 0.2 eV. Each energy had a search for lower electronic states. rev-vdW-DF2's also tested for a magnet, and the other methods have spin only where it found one. Each layer is the lowest that was found with every copy whole and touching the slab, and with no atom of the slab over about 1.8 Å from its site. It has to repeat with the cell, so an order that doesn't fit is missed. Copies may not come within bonding distance, of about 1.25 single bonds, except by metal, Si or B atoms, or as bare P. Nothing here tests a layer against breaking up, or against a compound of the film.", "known_errors": ["Against 9 binding energies of H, O and small molecules on Ru, Rh and Ir, derived from measurements, the mean absolute error was 0.33 eV (29% of the mean size) in rev-vdW-DF2, 0.49 (43%) in r²SCAN+rVV10, 0.33 (29%) in optB88-vdW and 0.29 (25%) in RPBE. In rev-vdW-DF2, all of them were too strong. RPBE's error is mostly that of NH₃ and two alkanes, which it binds too weakly or not at all. In rev-vdW-DF2, 7 differences between them of over 0.2 eV (0.61 on average) were 25% off, and 100% had the right sign. So rev-vdW-DF2 missed our pass mark (0.2 eV and 25%, with differences under 50% off and 85% right in sign). Trends between faces are barely tested. No measured case had a halogen, a precursor or a large ligand, or was on Mo or a compound.", "Against the 7 densest layers seen in vacuum on Ru and Rh, the mean absolute error was 0.10 of a layer (17% of the mean size) in rev-vdW-DF2, 0.14 (23%) in r²SCAN+rVV10, 0.10 (17%) in optB88-vdW and 0.08 (14%) in RPBE. Ours end where one more molecule binds by under 30 kT, partly at assumed temperatures, and Cl's and Br's were 56% and 31% too dense in rev-vdW-DF2, though slow sticking may limit the measured ones. Against 2 measured falls of binding with coverage on Ru, the mean absolute error was 0.18 eV (41% of the mean size) in rev-vdW-DF2, 0.15 (34%) in r²SCAN+rVV10, 0.18 (40%) in optB88-vdW and 0.07 (16%) in RPBE. So rev-vdW-DF2 met our pass mark (20% in the layers, and 0.2 eV and 50% in the falls). No measured case was of a large ligand, or on Mo or a compound.", "For 42 random fragments and faces, a search twice as long from another seed differed by 0.010 eV a copy on average over 216 counts (4% of their mean change with coverage), and 0.24 at worst, where no atom of the slab had moved by over 0.8 Å. Where one had, it was 0.037 eV a copy on average over 69 counts (11% of their mean change with coverage), and 0.23 at worst.", "In 54 random cases with no spin in the narrower cells, VASP's r²SCAN+rVV10 gave the changes in a copy's mean energy with coverage within 0.011 eV of this program's on average (2.4% of their mean size), and 0.05 eV at worst."], "search": "At each count the learned potential PET-MAD began 64 to 80 relaxations, of ordered and random arrangements and of changes to the lowest. Another learned potential also ranked the lowest, with short anneals. DFT relaxed up to 5 of each count, and a lower one may exist.", "reaction": "½ I2(g) → I*", "how_to_read": "A further copy's energy is the mean for those added since the row before. Structures have z from the clean slab's highest atom. Only the last listed copy vibrates, with everything else still, and it needn't be a typical one.", "clean_face_in_rev-vdW-DF2": {"sides_Å": [[11.2, 0.0], [-5.6, 10.31]], "repeats_of_its_smallest_cell": 4, "work_function_eV": 5.01, "highest_atoms_Å": "Si 0.46 4.22 -1.63; Si 6.07 4.22 -1.63; Si 0.46 9.38 -1.63; Si 6.07 9.37 -1.63; Si 2.33 1.64 -1.63; Si 7.93 1.64 -1.63; Si 2.33 6.80 -1.62; Si -3.27 6.80 -1.63; Ni 4.52 2.54 -1.64; Ni -1.08 2.54 -1.64; Ni 4.52 7.70 -1.64; Ni -1.08 7.70 -1.64; Ni 3.88 5.13 -1.64; Ni -1.72 5.12 -1.64; Ni 3.88 10.28 -1.64; Ni -1.72 10.28 -1.65; Si 5.20 0.91 -0.01; Si -0.39 0.91 -0.01; Si 5.21 6.07 -0.01; Si -0.39 6.07 -0.01; Si 3.19 3.49 0.00; Si 8.79 3.49 0.00; Si 3.19 8.65 0.00; Si -2.41 8.65 0.00; Ni 1.06 2.65 -0.09; Ni 6.66 2.65 -0.09; Ni 1.06 7.81 -0.09; Ni 6.66 7.81 -0.09; Ni 1.74 0.07 -0.09; Ni 7.34 0.07 -0.09; Ni 1.74 5.23 -0.09; Ni 7.34 5.23 -0.09"}, "layers": [{"copies": 1, "per_nm²": 0.9, "each_further_copy_eV": {"rev-vdW-DF2": -1.58, "r²SCAN+rVV10": -1.77, "optB88-vdW": -1.56, "RPBE": -1.11, "range": "0.66 eV, 44% of their mean size (0.21 eV without RPBE)", "signs": "agree"}, "in_rev-vdW-DF2": {"copies_by_their_bonds": {"I to 1 Ni and 2 Si": 1}, "bonds_to_the_slab_Å": {"I–Ni": "2.78", "I–Si": "2.70 to 3.08"}, "mean_bader_charge_e": -0.31, "work_function_eV": 4.88, "largest_move_of_a_slab_atom_Å": 0.16, "the_last_copy's_wavenumbers_cm-1": "35 52 99", "structure_Å": "I -0.82 8.14 2.06"}}, {"copies": 2, "per_nm²": 1.7, "each_further_copy_eV": {"rev-vdW-DF2": -1.58, "r²SCAN+rVV10": -1.71, "optB88-vdW": -1.56, "RPBE": -1.07, "range": "0.64 eV, 43% of their mean size (0.15 eV without RPBE)", "signs": "agree"}, "mean_of_all_copies_eV": {"rev-vdW-DF2": -1.58, "r²SCAN+rVV10": -1.74, "optB88-vdW": -1.56, "RPBE": -1.09}, "in_rev-vdW-DF2": {"copies_by_their_bonds": {"I to 2 Ni": 1, "I to 1 Ni and 1 Si": 1}, "bonds_to_the_slab_Å": {"I–Ni": "2.60 to 2.82", "I–Si": "2.68"}, "to_the_nearest_other_copy_Å": "4.34", "mean_bader_charge_e": -0.29, "work_function_eV": 4.9, "largest_move_of_a_slab_atom_Å": 0.19, "the_last_copy_is_bonded": "I to 1 Ni and 1 Si", "the_last_copy's_wavenumbers_cm-1": "36 54 101", "structure_Å": "I 0.53 9.21 2.15; I 9.21 5.68 2.06"}}, {"copies": 3, "per_nm²": 2.6, "each_further_copy_eV": {"rev-vdW-DF2": -1.63, "r²SCAN+rVV10": -1.83, "optB88-vdW": -1.61, "RPBE": -1.13, "range": "0.70 eV, 45% of their mean size (0.22 eV without RPBE)", "signs": "agree"}, "mean_of_all_copies_eV": {"rev-vdW-DF2": -1.6, "r²SCAN+rVV10": -1.77, "optB88-vdW": -1.58, "RPBE": -1.1}, "in_rev-vdW-DF2": {"copies_by_their_bonds": {"I to 2 Ni": 1, "I to 1 Ni and 2 Si": 1, "I to 1 Ni and 1 Si": 1}, "bonds_to_the_slab_Å": {"I–Ni": "2.60 to 2.85", "I–Si": "2.69 to 3.07"}, "to_the_nearest_other_copy_Å": "4.35 to 4.40", "mean_bader_charge_e": -0.3, "work_function_eV": 4.79, "largest_move_of_a_slab_atom_Å": 0.26, "the_last_copy_is_bonded": "I to 1 Ni and 1 Si", "the_last_copy's_wavenumbers_cm-1": "38 56 98", "structure_Å": "I 0.56 9.22 2.15; I -1.98 5.62 2.08; I 4.79 3.03 2.06"}}, {"copies": 4, "per_nm²": 3.5, "each_further_copy_eV": {"rev-vdW-DF2": -1.57, "r²SCAN+rVV10": -1.76, "optB88-vdW": -1.56, "RPBE": -1.02, "range": "0.74 eV, 50% of their mean size (0.20 eV without RPBE)", "signs": "agree"}, "mean_of_all_copies_eV": {"rev-vdW-DF2": -1.59, "r²SCAN+rVV10": -1.76, "optB88-vdW": -1.57, "RPBE": -1.08}, "in_rev-vdW-DF2": {"copies_by_their_bonds": {"I to 1 Ni and 2 Si": 2, "I to 1 Ni and 1 Si": 1, "I to 2 Ni": 1}, "bonds_to_the_slab_Å": {"I–Ni": "2.62 to 2.85", "I–Si": "2.68 to 3.12"}, "to_the_nearest_other_copy_Å": "4.23 to 4.41", "mean_bader_charge_e": -0.31, "work_function_eV": 4.74, "largest_move_of_a_slab_atom_Å": 0.17, "the_last_copy_is_bonded": "I to 2 Ni", "the_last_copy's_wavenumbers_cm-1": "36 58 108", "structure_Å": "I -0.87 8.04 2.09; I -0.79 3.02 2.08; I 3.58 5.72 2.10; I 6.25 9.17 2.19"}}, {"copies": 5, "per_nm²": 4.3, "each_further_copy_eV": {"rev-vdW-DF2": -1.55, "r²SCAN+rVV10": -1.75, "optB88-vdW": -1.55, "RPBE": -1.0, "range": "0.75 eV, 51% of their mean size (0.20 eV without RPBE)", "signs": "agree"}, "mean_of_all_copies_eV": {"rev-vdW-DF2": -1.58, "r²SCAN+rVV10": -1.76, "optB88-vdW": -1.57, "RPBE": -1.07}, "in_rev-vdW-DF2": {"copies_by_their_bonds": {"I to 1 Ni and 1 Si": 2, "I to 2 Si": 1, "I to 1 Ni and 2 Si": 1, "I to 2 Ni": 1}, "bonds_to_the_slab_Å": {"I–Ni": "2.62 to 2.89", "I–Si": "2.68 to 3.05"}, "to_the_nearest_other_copy_Å": "3.86 to 4.43", "mean_bader_charge_e": -0.31, "work_function_eV": 4.7, "largest_move_of_a_slab_atom_Å": 0.21, "the_last_copy_is_bonded": "I to 2 Ni", "the_last_copy's_wavenumbers_cm-1": "37 60 109", "structure_Å": "I -1.19 2.40 2.12; I 4.72 8.10 2.12; I 4.80 3.07 2.11; I -2.25 6.12 2.13; I 0.67 9.21 2.19"}}, {"copies": 6, "per_nm²": 5.2, "each_further_copy_eV": {"rev-vdW-DF2": -1.47, "r²SCAN+rVV10": -1.53, "optB88-vdW": -1.43, "RPBE": -0.75, "range": "0.78 eV, 60% of their mean size (0.10 eV without RPBE)", "signs": "agree"}, "mean_of_all_copies_eV": {"rev-vdW-DF2": -1.56, "r²SCAN+rVV10": -1.72, "optB88-vdW": -1.54, "RPBE": -1.01}, "in_rev-vdW-DF2": {"copies_by_their_bonds": {"I to 1 Ni and 1 Si": 2, "I to 1 Ni and 2 Si": 2, "I to 2 Ni": 2}, "bonds_to_the_slab_Å": {"I–Ni": "2.63 to 2.82", "I–Si": "2.73 to 2.89"}, "to_the_nearest_other_copy_Å": "3.77 to 4.06", "mean_bader_charge_e": -0.29, "work_function_eV": 4.71, "largest_move_of_a_slab_atom_Å": 0.21, "the_last_copy_is_bonded": "I to 2 Ni", "the_last_copy's_wavenumbers_cm-1": "42 65 106", "structure_Å": "I -2.26 6.23 2.12; I 3.34 6.23 2.12; I -0.89 2.72 2.00; I 4.71 2.72 2.00; I 6.15 9.24 2.16; I 0.55 9.24 2.15"}}, {"copies": 7, "per_nm²": 6.1, "each_further_copy_eV": {"rev-vdW-DF2": -1.28, "r²SCAN+rVV10": -1.45, "optB88-vdW": -1.31, "RPBE": -0.61, "range": "0.84 eV, 72% of their mean size (0.17 eV without RPBE)", "signs": "agree"}, "mean_of_all_copies_eV": {"rev-vdW-DF2": -1.52, "r²SCAN+rVV10": -1.68, "optB88-vdW": -1.51, "RPBE": -0.96}, "in_rev-vdW-DF2": {"copies_by_their_bonds": {"I to 1 Ni and 1 Si": 3, "I to 1 Ni and 2 Si": 2, "I to 1 Ni": 1, "I to 2 Ni": 1}, "bonds_to_the_slab_Å": {"I–Ni": "2.54 to 2.81", "I–Si": "2.70 to 2.82"}, "to_the_nearest_other_copy_Å": "3.75 to 3.88", "mean_bader_charge_e": -0.29, "work_function_eV": 4.9, "largest_move_of_a_slab_atom_Å": 0.2, "the_last_copy_is_bonded": "I to 2 Ni", "the_last_copy's_wavenumbers_cm-1": "52 66 114", "structure_Å": "I 4.77 7.87 1.97; I -2.20 5.90 2.04; I 5.11 3.57 2.09; I -2.22 1.13 2.11; I 3.56 0.17 1.96; I 0.94 8.13 2.63; I 1.09 3.87 2.31"}}, {"copies": 8, "per_nm²": 6.9, "each_further_copy_eV": {"rev-vdW-DF2": -0.62, "r²SCAN+rVV10": -0.53, "optB88-vdW": -0.54, "RPBE": 0.35, "range": "0.97 eV, 190% of their mean size (0.09 eV without RPBE)", "signs": "differ, but only by RPBE's"}, "mean_of_all_copies_eV": {"rev-vdW-DF2": -1.41, "r²SCAN+rVV10": -1.54, "optB88-vdW": -1.39, "RPBE": -0.79}, "in_rev-vdW-DF2": {"copies_by_their_bonds": {"I to 2 Ni": 4, "I to 1 Ni and 2 Si": 4}, "bonds_to_the_slab_Å": {"I–Ni": "2.59 to 2.79", "I–Si": "2.70 to 3.12"}, "to_the_nearest_other_copy_Å": "3.68", "mean_bader_charge_e": -0.27, "work_function_eV": 4.93, "largest_move_of_a_slab_atom_Å": 0.27, "the_last_copy_is_bonded": "I to 2 Ni", "the_last_copy's_wavenumbers_cm-1": "58 72 109", "structure_Å": "I 6.08 3.78 2.21; I -5.12 8.93 2.21; I 3.40 6.42 2.02; I 0.48 3.78 2.20; I -2.21 6.42 2.02; I 9.00 1.27 2.02; I 3.39 1.27 2.02; I 6.08 -1.38 2.20"}}, {"copies": 9, "per_nm²": 7.8, "each_further_copy_eV": {"rev-vdW-DF2": -0.47, "r²SCAN+rVV10": -0.9, "optB88-vdW": -0.51, "RPBE": 0.11, "range": "1.01 eV, 203% of their mean size (0.43 eV without RPBE)", "signs": "differ, but only by RPBE's"}, "mean_of_all_copies_eV": {"rev-vdW-DF2": -1.3, "r²SCAN+rVV10": -1.47, "optB88-vdW": -1.29, "RPBE": -0.69}, "in_rev-vdW-DF2": {"copies_by_their_bonds": {"I to 1 Ni and 1 Si": 2, "I to 1 Si": 2, "I to 1 Ni and 2 Si": 1, "I to 2 Ni and 1 Si": 1, "I to 2 Ni": 1, "I to 1 Ni": 1, "I to 2 Si": 1}, "bonds_to_the_slab_Å": {"I–Ni": "2.55 to 2.73", "I–Si": "2.51 to 2.99"}, "to_the_nearest_other_copy_Å": "3.63 to 3.73", "mean_bader_charge_e": -0.29, "work_function_eV": 4.92, "largest_move_of_a_slab_atom_Å": 0.3, "the_last_copy_is_bonded": "I to 2 Si", "the_last_copy's_wavenumbers_cm-1": "68 89 113", "structure_Å": "I 8.86 0.94 2.01; I 2.93 4.62 2.31; I -2.55 7.95 2.55; I 4.82 7.95 1.81; I 1.36 1.24 2.23; I 6.58 4.33 2.13; I 1.17 7.83 2.65; I 4.95 0.92 2.65; I -0.93 4.54 2.12"}}], "denser_layers": "With 10 copies PET-MAD's relaxations left no such layer: two copies came within bonding distance (29 starts); a copy rose out of contact with the slab (3 starts). DFT didn't try that count. So the last row is where the search ended, and a real layer may saturate before or after it.", "whether_the_methods_agree_on_further_copies": {"margin_eV": 0.05, "on_each_member's_sign": {"agree": 7, "disagree": 2}, "on_each_pair's_order": {"agree": 27, "disagree": 1, "too_close_to_tell": 8}}, "run_times": ["a search for a fragment's layers with the learned potential PET-MAD (92 atoms): 1,660 s on 16 vCPUs (AMD EPYC).", "anneals by molecular dynamics, and relaxations with a learned potential, and not DFT, 9 runs (81 to 89 atoms): 24 to 160 s each on one shared H100.", "relaxations with a learned potential, and not DFT, 9 runs (81 to 89 atoms): 1 to 2 s each on one shared H100.", "rev-vdW-DF2 relaxation of a slab in our DFT code, 39 runs (80 to 89 atoms): 40 to 317 s each on 16 vCPUs (AMD EPYC, Intel Xeon).", "rev-vdW-DF2 single point on a slab in our DFT code, with a search for lower electronic states, 11 runs (80 to 89 atoms): 25 to 641 s each on 16 vCPUs (AMD EPYC, Intel Xeon).", "r²SCAN+rVV10 single point on a slab in our DFT code, with a search for lower electronic states, 10 runs (80 to 89 atoms): 103 to 291 s each on 16 vCPUs (AMD EPYC, Intel Xeon).", "optB88-vdW single point on a slab in our DFT code, with a search for lower electronic states, 10 runs (80 to 89 atoms): 39 to 123 s each on 16 vCPUs (AMD EPYC, Intel Xeon).", "RPBE single point on a slab in our DFT code, with a search for lower electronic states, 10 runs (80 to 89 atoms): 28 to 95 s each on 16 vCPUs (AMD EPYC, Intel Xeon).", "rev-vdW-DF2 force constants of an adsorbate by finite differences in our DFT code, 9 runs (81 to 89 atoms): 71 to 288 s each on 16 vCPUs (AMD EPYC, Intel Xeon)."]}